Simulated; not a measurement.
{"formula": "C12H8CuN4O2", "space_group": "P2_1", "property": "band gap and magnetic moments under pressure", "method": {"name": "r²SCAN+rVV10, from cells of slightly less and more volume with the shape and atoms relaxed, at 0 K", "program": "dft", "known_error": "In our tests of r²SCAN on nine mostly stiff crystals without moments, the gap's dE/d ln V was on average 1.0 eV from the measured one and its dE/dP 7 meV per GPa, though a soft crystal's error per GPa can be many times that, and those tests say nothing of a magnet's slopes."}, "notes": ["Its molecules, chains or layers are only weakly bound to one another, so the modulus, and any slope per GPa, is rough.", "The remaining notes are on the crystal's structure and ground state.", "r²SCAN makes azides too stable beside N₂. So an azide can seem stable though the real one would release energy by giving off N₂.", "r²SCAN binds monovalent Cu in oxides too weakly against divalent Cu and the metal, by about 0.1 eV for each Cu atom in our test against measurement. So it makes Cu₂O unstable against CuO and Cu, though the real one is stable.", "Without a U, the gap in r²SCAN+rVV10 of a compound with moments on an open d shell can be several times too narrow.", "r²SCAN+rVV10 can choose the wrong magnetic order, or give one to a crystal that really has none."], "caution": "The crystal's structure or ground state is in some doubt; see the notes after the results.", "structure": {"cell": {"a": 8.358, "b": 6.27, "c": 11.516, "beta": 109.5}, "sites": [["Cu", "2a", 0.0126, -0.004, 0.0105], ["C", "2a", 0.1295, 0.2279, 0.8386], ["C", "2a", 0.1264, 0.0689, 0.6387], ["C", "2a", 0.1582, 0.081, 0.5281], ["C", "2a", 0.1721, 0.2364, 0.7229], ["C", "2a", 0.1688, 0.1762, 0.2772], ["C", "2a", 0.2399, 0.2595, 0.5007], ["C", "2a", 0.2533, 0.4153, 0.6964], ["C", "2a", 0.2765, 0.2719, 0.3843], ["C", "2a", 0.2878, 0.4253, 0.587], ["C", "2a", 0.3381, 0.2721, 0.1645], ["C", "2a", 0.4189, 0.3783, 0.3754], ["C", "2a", 0.4499, 0.3784, 0.2645], ["O", "2a", 0.1029, 0.047, 0.8763], ["O", "2a", 0.1222, 0.4053, 0.8886], ["N", "2a", 0.1531, 0.7319, 0.0542], ["N", "2a", 0.1982, 0.1757, 0.1703], ["N", "2a", 0.2894, 0.7326, 0.0388], ["N", "2a", 0.4207, 0.7326, 0.0283], ["H", "2a", 0.0664, 0.9292, 0.6611], ["H", "2a", 0.0519, 0.0996, 0.2759], ["H", "2a", 0.1224, 0.9485, 0.464], ["H", "2a", 0.2891, 0.5447, 0.7625], ["H", "2a", 0.3495, 0.5657, 0.5671], ["H", "2a", 0.3604, 0.2656, 0.0771], ["H", "2a", 0.4403, 0.9579, 0.7452], ["H", "2a", 0.5069, 0.4557, 0.4556]], "relaxed_in": "r²SCAN+rVV10", "starting_structure": "a measured one from the Crystallography Open Database"}, "values": {"gap_slope_with_pressure_meV_per_GPa": -108, "gap_slope_with_log_volume_eV": 1.48, "least_direct_gap_slope_with_log_volume_eV": 1.47, "log_moment_slope_with_log_volume": null, "hydrostatic_bulk_modulus_GPa": 13.7}, "ground_state": {"method": "r²SCAN+rVV10", "program": "dft", "energy_above_hull_meV_per_atom": 289, "band_gap_eV": 1.29, "magnetic_order": "ferromagnetic", "kind_of_order_is_decided_in_this_method": false}, "notes_on_the_results": {"notes": ["With 2% less and more volume (steps of 0.02 in ln V), and the shape and atoms relaxed, in the same magnetic order, the pressure changes by +0.30 and −0.24 GPa, which is a bulk modulus of 13.7 GPa. Each 1% of volume changes a by 0.50%, b by 0.39% and c by −0.01%, and the angles too.", "The r²SCAN+rVV10 gap changes by −30 meV when squeezed and by +29 meV when stretched, so dE/d ln V is 1.48 eV and dE/dP is −108.1 meV per GPa.", "The gap stays direct, so the least direct gap has nearly the same slope.", "The moments are too weak for a slope, at 0.044 μB per atom. From the squeezed cell to the stretched one, the integral of the spin density's size is 0.044, 0.044 and 0.044 μB per atom.", "The remaining notes are on the crystal's structure and ground state.", "Its volume ends 5% smaller than in the measured structure from which it began. The calculation leaves out thermal and zero-point expansion.", "The magnetic order is undecided, since the lowest states are too close to rank with confidence.", "The gap depends on the order: in r²SCAN+rVV10 and on the same k-points, another state, with opposed spins and no net moment, has a gap that is 0.09 eV wider."]}, "run_times": {"this_property": ["r²SCAN+rVV10 relaxation in a fixed cell, 9 runs (54 atoms, 72 k-points, spin-polarised): from 1.9 min (5 steps) to 5.8 min (8 steps) on 16 vCPUs, summing to 32 min.", "r²SCAN+rVV10 single point with band energies, 3 runs (54 atoms, 72 k-points, spin-polarised): from 49 s (bands at 35 k-points) to 59 s (bands at 44 k-points) on 16 vCPUs (AMD EPYC), summing to 2.7 min.", "Together these used 9.2 vCPU-hours."]}}